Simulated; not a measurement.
{"material": "Hf0.5Zr0.5O2 with La on 12.5% of the cation sites, Ge on 6.25% of the cation sites and compensating vacancies on 3.12% of the O sites, stress-free", "wanted": "its permittivity, stiffness and piezoelectric constants", "series": ["Hf0.5Zr0.5O2 with 4 X on cation sites, 2 Ge on cation sites and 2 anion vacancies, in a cell of 32 formula units, stress-free: the element X changes", "Hf0.5Zr0.5O2 with 4 La on cation sites, 2 X on cation sites and 2 anion vacancies, in a cell of 32 formula units, stress-free: the element X changes", "Hf0.5Zr0.5O2 with 2n La on cation sites, n Ge on cation sites and n anion vacancies, in a cell of 32 formula units, stress-free: the number n changes", "Fluorite oxides with 4 La on cation sites, 2 Ge on cation sites and 2 anion vacancies, in a cell of 32 formula units, stress-free: the host changes"], "method": "Plane-wave PAW DFT in our DFT code, at 0 K, in a neutral periodic cell of 32 formula units, Hf13Zr13La4Ge2O62, with a smooth cutoff centred at 570 eV (510 in HSE06). Structures were searched with the learned potential PET-MAD, and relaxed on the forces of r²SCAN+rVV10. The cations are in one fixed quasi-random arrangement. Vacancies and guest anions are on the lowest sites that a search of each stress-free phase found. The search for the tetragonal phase leans against forms in which Hf and Zr lose their eighth bond, so such a form can lie lower. The cell's edges are relaxed and its angles held, but for the monoclinic one. Values in r²SCAN, PBEsol, LDA and HSE06 are each relaxed again in that functional, on its own lattice. Gaps are between the last filled and the first empty level on four k-points that include Γ, after a search for lower electronic states. Optical permittivities and Born charges are by perturbation theory, on k-points that our DFT code refines. The ions' harmonic response, the stiffness and the Berry phases are by finite differences on the k-point (¼, ¼, ¼), and in HSE06 on those four points.", "definitions": "Permittivities are relative and at fixed strain, stiffnesses are at fixed field, and piezoelectric constants are the proper ones. All are those of one domain, with no part from moving walls, hopping defects or a change of phase. Axes 1, 2 and 3 are x, y and z, which lie along or near each cell's a, b and c. In the polar phase a is the long axis, and c points along the polarisation as counted from the fluorite structure. The tetragonal phase has a cell like the fluorite's, and its fourfold axis is that of its largest shift, which is usually a. d33f is along c, with the plane across it clamped. A mean is a third of the trace. The effective polar frequency is that at which one vibration with all the Born charges' strength would give the ions' part of the permittivity. The shifts are means along axis 3, for a field or a strain along it, and linearity is tested only there. Coordinations are Hoppe's effective ones.", "known_errors": ["Mean errors of r²SCAN+rVV10 against measurements at room temperature, with marks that were set beforehand: monoclinic and polar fluorites' static permittivity, 17% on 4 values (mark 25%); bulk yttria-stabilised zirconia's static permittivity, 21% on 4 values (mark 20%) and 44% on 1 change with doping, which misses; doped tetragonal and cubic films' static permittivity, 41% on 6 values (mark 25%), which misses; yttria-stabilised zirconia's optical permittivity, 9% on 1 value (mark 10%).", "For HfO2 and its alloys alone, the sizes were off by these amounts: static permittivity −31 to +145% (8 values).", "For ZrO2 and its alloys alone, the sizes were off by these amounts: static permittivity −11 to +27% (6 values); optical permittivity +9% (1 value).", "Laboratories differ by up to about half on these permittivities. Stiffnesses, piezoelectric constants, strained films and uncompensated vacancies weren't checked against measurements.", "Against denser k-meshes, in one or two doped cells, the semilocal permittivities, stiffnesses and e33 moved by 0.2% at most, and the shears' e by under 2%, but the one k-point splits tetragonal HfO2's two equal principal values by up to 6%.", "In 16 polar cells VASP, along our DFT code's patterns of shifts, differed on average by 2.9% in the ions' part of ε33, 3.7% in e33 and 0.6% in C33.", "In 3 doped hafnias, the standard deviation between two or three quasi-random arrangements was 0 to 2% in the monoclinic phase's mean static permittivity, 1 to 5% in the polar one's, 18 to 39% in the tetragonal one's and 7 to 43% in e33.", "In 5 doped zirconias, the standard deviation between two or three quasi-random arrangements was 0 to 1% in the monoclinic phase's mean static permittivity, 1 to 10% in the polar one's, 2 to 7% in the tetragonal one's and 3 to 32% in e33."], "doubts": ["Some of these results are doubtful; see the notes after them."], "phases": {"polar orthorhombic (Pca2₁)": {"mean_static_permittivity": {"r²SCAN+rVV10": 24.9, "r²SCAN": 25.5, "PBEsol": 25.5, "LDA": 24.7, "HSE06": 24.4}, "static_permittivity_11_22_33": {"r²SCAN+rVV10": [22.5, 25.8, 26.3], "r²SCAN": [23.1, 26.8, 26.6], "PBEsol": [23.4, 26.8, 26.4], "LDA": [22.5, 25.8, 25.9], "HSE06": [22.0, 25.6, 25.5]}, "mean_optical_permittivity": {"r²SCAN+rVV10": 4.74, "r²SCAN": 4.71, "PBEsol": 5.16, "LDA": 5.17, "HSE06": 4.39}, "e33_C_per_m2": {"r²SCAN+rVV10": -0.49, "r²SCAN": -0.49, "PBEsol": -0.42, "LDA": -0.38, "HSE06": -0.5}, "e31_C_per_m2": {"r²SCAN+rVV10": -0.16, "r²SCAN": -0.52, "PBEsol": -0.24, "LDA": 0.31, "HSE06": -0.67}, "e32_C_per_m2": {"r²SCAN+rVV10": -0.39, "r²SCAN": -0.46, "PBEsol": -0.39, "LDA": -0.21, "HSE06": -0.52}, "e15_C_per_m2": {"r²SCAN+rVV10": 0.35, "r²SCAN": 0.29, "PBEsol": 0.27, "LDA": 0.47, "HSE06": 0.21}, "e24_C_per_m2": {"r²SCAN+rVV10": 1.1, "r²SCAN": 1.09, "PBEsol": 0.98, "LDA": 1.16, "HSE06": 0.97}, "d33_pm_per_V": {"r²SCAN+rVV10": -1.5, "r²SCAN": -1.1, "PBEsol": -1.1, "LDA": -1.4, "HSE06": -1.0}, "d31_pm_per_V": {"r²SCAN+rVV10": 0.7, "r²SCAN": -1.1, "PBEsol": 0.3, "LDA": 2.9, "HSE06": -1.7}, "d32_pm_per_V": {"r²SCAN+rVV10": -0.8, "r²SCAN": -0.6, "PBEsol": -0.9, "LDA": -1.1, "HSE06": -0.6}, "d15_pm_per_V": {"r²SCAN+rVV10": 8.4, "r²SCAN": 8.0, "PBEsol": 6.9, "LDA": 13.1, "HSE06": 5.6}, "d24_pm_per_V": {"r²SCAN+rVV10": 23.6, "r²SCAN": 25.0, "PBEsol": 20.1, "LDA": 25.3, "HSE06": 20.1}, "d33f_pm_per_V": {"r²SCAN+rVV10": -1.6, "r²SCAN": -1.69, "PBEsol": -1.35, "LDA": -1.01, "HSE06": -1.73}, "C11_C22_C33_GPa": {"r²SCAN+rVV10": [294, 342, 332], "r²SCAN": [280, 337, 327], "PBEsol": [285, 329, 321], "LDA": [301, 347, 338], "HSE06": [277, 342, 332]}, "C23_C13_C12_GPa": {"r²SCAN+rVV10": [124, 98, 127], "r²SCAN": [121, 91, 121], "PBEsol": [120, 95, 123], "LDA": [129, 104, 133], "HSE06": [120, 86, 118]}, "C44_C55_C66_GPa": {"r²SCAN+rVV10": [56, 50, 83], "r²SCAN": [54, 46, 79], "PBEsol": [55, 46, 77], "LDA": [55, 45, 85], "HSE06": [57, 47, 78]}, "Hill_bulk_and_shear_moduli_GPa": {"r²SCAN+rVV10": [184, 74], "r²SCAN": [177, 71], "PBEsol": [178, 71], "LDA": [189, 71], "HSE06": [175, 73]}, "gap_eV": {"r²SCAN+rVV10": 4.19, "r²SCAN": 4.21, "PBEsol": 3.53, "LDA": 3.54, "HSE06": 5.38}, "lattice_constants_A": {"r²SCAN+rVV10": [5.276, 5.132, 5.152], "r²SCAN": [5.296, 5.143, 5.167], "PBEsol": [5.265, 5.126, 5.144], "LDA": [5.212, 5.088, 5.101], "HSE06": [5.291, 5.137, 5.161]}, "what_explains_them_in_r²SCAN+rVV10": {"volume_per_cation_site_A3": 34.87, "density_g_per_cm3": 7.737, "by_element": {"La": {"coordination": 6.9, "bond_A": 2.416, "bader_charge_e": 2.16, "mean_born_charge_e": 4.3, "shift_against_O_pm_per_MV_per_cm": 1.3, "shift_against_O_pm_per_percent_of_strain": -1.05}, "Hf": {"coordination": 6.5, "bond_A": 2.127, "bader_charge_e": 2.72, "mean_born_charge_e": 5.21, "shift_against_O_pm_per_MV_per_cm": 0.86, "shift_against_O_pm_per_percent_of_strain": -0.67}, "Zr": {"coordination": 6.2, "bond_A": 2.131, "bader_charge_e": 2.67, "mean_born_charge_e": 5.27, "shift_against_O_pm_per_MV_per_cm": 1.05, "shift_against_O_pm_per_percent_of_strain": -0.17}, "Ge": {"coordination": 4.4, "bond_A": 1.82, "bader_charge_e": 2.48, "mean_born_charge_e": 3.88, "shift_against_O_pm_per_MV_per_cm": 0.66, "shift_against_O_pm_per_percent_of_strain": -0.68}, "O": {"coordination": 3.0, "bond_A": 2.104, "bader_charge_e": -1.35, "mean_born_charge_e": -2.6}}, "largest_shear_stress_that_the_held_shape_leaves_GPa": 1.1, "anions'_mean_polar_shift_A": 0.227, "vacancies'_and_guest_anions'_sites": [{"what": "anion vacancy", "bonded_sites": ["Ge", "Ge", "Zr"], "nearest_dopant_A": 2.1, "nearest_vacancy_A": 5.2}, {"what": "anion vacancy", "bonded_sites": ["Hf", "La", "Zr", "Zr"], "nearest_dopant_A": 2.2, "nearest_vacancy_A": 5.2}], "effective_polar_frequency_per_cm": 279, "ions'_part_of_the_permittivity_33": {"linear": 21.6, "between fields of ±1 MV/cm": 21.7}, "with_the_ions_clamped": {"e33_C_per_m2": 0.47, "C33_GPa": 406}, "ions'_part_of_e33_C_per_m2": {"linear": -0.96, "between strains of ±0.5%": -0.96}}}, "tetragonal (P4₂/nmc)": {"mean_static_permittivity": {"r²SCAN+rVV10": 27.3, "PBEsol": 37.5, "LDA": 38.6, "HSE06": 24.9}, "static_permittivity's_principal_values": {"r²SCAN+rVV10": [23.1, 25.4, 33.3], "PBEsol": [26.1, 34.6, 51.8], "LDA": [26.0, 28.0, 61.9], "HSE06": [21.3, 24.7, 28.6]}, "mean_optical_permittivity": {"r²SCAN+rVV10": 4.76, "PBEsol": 5.2, "LDA": 5.22, "HSE06": 4.42}, "Hill_bulk_and_shear_moduli_GPa": {"r²SCAN+rVV10": [168, 62]}, "gap_eV": {"r²SCAN+rVV10": 4.26, "PBEsol": 3.8, "LDA": 3.83, "HSE06": 5.38}, "lattice_constants_A": {"r²SCAN+rVV10": [5.207, 5.172, 5.124], "PBEsol": [5.195, 5.164, 5.117], "LDA": [5.145, 5.116, 5.071], "HSE06": [5.217, 5.179, 5.137]}, "share_of_Hf_and_Zr_with_eight_bonds_of_those_that_vacancies_allow": {"r²SCAN+rVV10": 0.31, "PBEsol": 0.56, "LDA": 0.62, "HSE06": 0.21}, "no_value": {"r²SCAN": "It distorted past our own limits for counting it as that phase. It ended 0.42 Å rms from the pure tetragonal phase, with 8 atoms over 0.7 Å from its sites, and 23% of the way to the monoclinic phase."}, "what_explains_them_in_r²SCAN+rVV10": {"volume_per_cation_site_A3": 34.49, "density_g_per_cm3": 7.821, "by_element": {"La": {"coordination": 7.6, "bond_A": 2.444, "bader_charge_e": 2.16, "mean_born_charge_e": 4.26, "shift_against_O_pm_per_MV_per_cm": 2.28}, "Hf": {"coordination": 6.5, "bond_A": 2.128, "bader_charge_e": 2.72, "mean_born_charge_e": 5.23, "shift_against_O_pm_per_MV_per_cm": 2.05}, "Zr": {"coordination": 6.4, "bond_A": 2.138, "bader_charge_e": 2.68, "mean_born_charge_e": 5.28, "shift_against_O_pm_per_MV_per_cm": 1.01}, "Ge": {"coordination": 4.3, "bond_A": 1.815, "bader_charge_e": 2.49, "mean_born_charge_e": 3.91, "shift_against_O_pm_per_MV_per_cm": 1.25}, "O": {"coordination": 3.0, "bond_A": 2.109, "bader_charge_e": -1.35, "mean_born_charge_e": -2.61}}, "largest_shear_stress_that_the_held_shape_leaves_GPa": 0.6, "anions'_mean_tetragonal_shift_along_a_b_c_A": [0.15, 0.17, 0.02], "vacancies'_and_guest_anions'_sites": [{"what": "anion vacancy", "bonded_sites": ["Ge", "Hf", "Hf", "Hf"], "nearest_dopant_A": 2.4, "nearest_vacancy_A": 3.7}, {"what": "anion vacancy", "bonded_sites": ["Ge", "Hf", "Hf", "Zr"], "nearest_dopant_A": 2.4, "nearest_vacancy_A": 3.7}], "effective_polar_frequency_per_cm": 263, "ions'_part_of_the_permittivity_33": {"linear": 25.6, "between fields of ±1 MV/cm": 35.7}}}, "monoclinic (P2₁/c)": {"mean_static_permittivity": {"r²SCAN+rVV10": 20.1, "r²SCAN": 20.7, "PBEsol": 21.2, "LDA": 20.0, "HSE06": 20.0}, "static_permittivity's_principal_values": {"r²SCAN+rVV10": [17.0, 21.4, 21.9], "r²SCAN": [17.7, 21.8, 22.6], "PBEsol": [17.9, 22.4, 23.2], "LDA": [16.8, 21.2, 21.8], "HSE06": [17.3, 20.8, 21.8]}, "mean_optical_permittivity": {"r²SCAN+rVV10": 4.68, "r²SCAN": 4.64, "PBEsol": 5.08, "LDA": 5.09, "HSE06": 4.33}, "Hill_bulk_and_shear_moduli_GPa": {"r²SCAN+rVV10": [175, 83]}, "gap_eV": {"r²SCAN+rVV10": 3.88, "r²SCAN": 3.89, "PBEsol": 3.29, "LDA": 3.31, "HSE06": 5.02}, "lattice_constants_A": {"r²SCAN+rVV10": [5.32, 5.165, 5.208], "r²SCAN": [5.346, 5.186, 5.214], "PBEsol": [5.32, 5.165, 5.2], "LDA": [5.266, 5.121, 5.163], "HSE06": [5.345, 5.188, 5.202]}, "what_explains_them_in_r²SCAN+rVV10": {"angles_deg": [90.0, 90.0, 98.3], "volume_per_cation_site_A3": 35.4, "density_g_per_cm3": 7.622, "by_element": {"La": {"coordination": 6.3, "bond_A": 2.391, "bader_charge_e": 2.15, "mean_born_charge_e": 4.3, "shift_against_O_pm_per_MV_per_cm": 0.9}, "Hf": {"coordination": 6.5, "bond_A": 2.122, "bader_charge_e": 2.71, "mean_born_charge_e": 5.14, "shift_against_O_pm_per_MV_per_cm": 0.63}, "Zr": {"coordination": 6.4, "bond_A": 2.136, "bader_charge_e": 2.67, "mean_born_charge_e": 5.21, "shift_against_O_pm_per_MV_per_cm": 0.64}, "Ge": {"coordination": 5.3, "bond_A": 1.903, "bader_charge_e": 2.49, "mean_born_charge_e": 4.26, "shift_against_O_pm_per_MV_per_cm": 0.52}, "O": {"coordination": 3.1, "bond_A": 2.117, "bader_charge_e": -1.35, "mean_born_charge_e": -2.59}}, "largest_shear_stress_that_the_held_shape_leaves_GPa": 1.2, "vacancies'_and_guest_anions'_sites": [{"what": "anion vacancy", "bonded_sites": ["Ge", "Hf", "La"], "nearest_dopant_A": 2.0, "nearest_vacancy_A": 8.6}, {"what": "anion vacancy", "bonded_sites": ["Hf", "La", "Zr"], "nearest_dopant_A": 2.1, "nearest_vacancy_A": 8.6}], "effective_polar_frequency_per_cm": 316, "ions'_part_of_the_permittivity_33": {"linear": 16.6, "between fields of ±1 MV/cm": 16.7}}}}, "changes": {"from": "Hf0.5Zr0.5O2, stress-free", "the polar phase's mean static permittivity": {"r²SCAN+rVV10": 2.0, "r²SCAN": 1.9, "PBEsol": 1.3, "LDA": 2.0, "HSE06": 1.7, "methods_agree_on_the_sign": "yes"}, "the polar phase's e33, in C/m²": {"r²SCAN+rVV10": 1.03, "r²SCAN": 0.88, "PBEsol": 1.02, "LDA": 1.23, "HSE06": 0.85, "methods_agree_on_the_sign": "yes"}, "the polar phase's d33 with its plane clamped, in pm/V": {"r²SCAN+rVV10": 2.28, "r²SCAN": 1.79, "PBEsol": 2.47, "LDA": 3.15, "HSE06": 1.59, "methods_agree_on_the_sign": "yes"}, "the tetragonal phase's mean static permittivity": {"r²SCAN+rVV10": -32.9, "PBEsol": -25.9, "LDA": -7.6, "HSE06": -38.0, "methods_agree_on_the_sign": "yes"}, "the monoclinic phase's mean static permittivity": {"r²SCAN+rVV10": 1.6, "r²SCAN": 1.9, "PBEsol": 1.8, "LDA": 1.5, "HSE06": 1.9, "methods_agree_on_the_sign": "yes"}}, "r²SCAN+rVV10_structure_of_the_polar_phase": {"cell_A": [[10.551, 0.0, 0.0], [0.0, 10.264, 0.0], [0.0, 0.0, 10.303]], "fractional_positions": {"La": "0.0030 0.9919 0.9892; 0.5067 0.5133 0.4941; 0.5034 0.2471 0.2463; 0.2541 0.5165 0.7529", "Hf": "0.9928 0.9959 0.5049; 0.0166 0.7563 0.2610; 0.9874 0.4879 0.4973; 0.0218 0.2574 0.7503; 0.7383 0.7680 0.5010; 0.7385 0.2541 0.4974; 0.5167 0.7633 0.2422; 0.4880 0.4956 0.0033; 0.5138 0.2653 0.7507; 0.2696 0.9856 0.2597; 0.2278 0.7514 0.0100; 0.2333 0.7627 0.5065; 0.2369 0.2674 0.0071", "Zr": "0.9630 0.7182 0.7231; 0.9825 0.4908 0.0159; 0.0224 0.2538 0.2549; 0.7666 0.0024 0.7415; 0.7723 0.9873 0.2518; 0.7407 0.7604 0.0113; 0.7670 0.4871 0.2561; 0.7325 0.2510 0.0043; 0.4657 0.9935 0.9870; 0.4985 0.9940 0.4998; 0.2593 0.0152 0.7272; 0.2594 0.5001 0.2487; 0.2433 0.2663 0.4994", "Ge": "0.7713 0.4381 0.7619; 0.5068 0.7622 0.7426", "O": "0.8452 0.8489 0.8630; 0.8866 0.8667 0.6195; 0.8727 0.8552 0.3775; 0.8828 0.8428 0.1295; 0.8503 0.5811 0.8244; 0.8514 0.6201 0.5727; 0.9296 0.5887 0.3266; 0.8218 0.5942 0.0815; 0.8651 0.3386 0.8761; 0.8878 0.3696 0.6366; 0.8763 0.3515 0.3840; 0.8866 0.3583 0.1319; 0.9329 0.0902 0.8021; 0.8351 0.1026 0.5716; 0.9443 0.0872 0.3280; 0.8208 0.0979 0.0849; 0.5867 0.8602 0.8630; 0.6505 0.9192 0.6071; 0.6212 0.8801 0.3703; 0.6380 0.8958 0.1193; 0.6063 0.6796 0.6324; 0.6716 0.6437 0.3499; 0.5794 0.6572 0.0753; 0.6253 0.4119 0.8690; 0.6569 0.3867 0.6392; 0.6413 0.3833 0.3723; 0.6373 0.3957 0.1152; 0.6824 0.1618 0.8171; 0.5686 0.1692 0.5687; 0.6919 0.1361 0.3410; 0.5692 0.1486 0.0416; 0.2867 0.9001 0.8917; 0.4025 0.8662 0.6494; 0.3672 0.8417 0.3846; 0.3858 0.8532 0.1216; 0.4390 0.6365 0.8374; 0.3389 0.6251 0.5785; 0.4259 0.5991 0.2855; 0.3153 0.5894 0.0511; 0.3822 0.3584 0.8803; 0.3830 0.3473 0.6275; 0.3541 0.3745 0.3755; 0.3733 0.3726 0.1180; 0.4303 0.0949 0.8125; 0.3288 0.0876 0.5557; 0.4400 0.0535 0.3194; 0.3234 0.1022 0.0874; 0.1333 0.8840 0.6388; 0.1195 0.8958 0.3832; 0.1429 0.8765 0.1392; 0.1068 0.6942 0.8597; 0.0891 0.6332 0.5965; 0.1736 0.6560 0.3464; 0.0744 0.6434 0.1038; 0.1024 0.3904 0.8829; 0.1263 0.3789 0.6186; 0.1164 0.3918 0.3740; 0.1327 0.3977 0.1267; 0.1770 0.1567 0.8405; 0.0931 0.1397 0.5939; 0.1931 0.1558 0.3281; 0.0805 0.1696 0.0857"}}, "notes_on_the_results": {"doubts": ["In LDA and HSE06 the polar cell lies 25% of the way from the pure phase to the tetragonal phase, so its piezoelectric constants can be far from an undistorted one's.", "In every method the tetragonal cell has distorted with the cell's own period, and only 21 to 62% of the Hf and Zr that could have eight bonds keep them. That can halve its permittivity.", "The tetragonal phase's ions don't respond linearly to fields of ±1 MV/cm in r²SCAN+rVV10, so its linear values may hold only for much smaller ones.", "The tetragonal phase's atoms moved further after its cell was relaxed, which leaves a stress of 0.4 GPa in r²SCAN+rVV10."]}, "run_times": ["one phase's search with PET-MAD, and its r²SCAN+rVV10 relaxations in our DFT code, 6 runs (94 atoms): 1,241 to 5,054 s each on 8 vCPUs (AMD EPYC).", "r²SCAN+rVV10 relaxations and responses to fields and strains, for 3 phases, in our DFT code (94 atoms): 5,480 s on 16 vCPUs (Intel Xeon).", "the phases relaxed again in r²SCAN, in our DFT code, with steps from PET-MAD (94 atoms): 269 s on 8 vCPUs (AMD EPYC).", "r²SCAN relaxations and responses to fields and strains, for 2 phases, in our DFT code (94 atoms): 2,037 s on 16 vCPUs (AMD EPYC).", "the phases relaxed again in PBEsol, in our DFT code, with steps from PET-MAD (94 atoms): 228 s on 8 vCPUs (AMD EPYC).", "PBEsol relaxations and responses to fields and strains, for 3 phases, in our DFT code (94 atoms): 2,146 s on 16 vCPUs (AMD EPYC).", "the phases relaxed again in LDA, in our DFT code, with steps from PET-MAD (94 atoms): 225 s on 8 vCPUs (AMD EPYC).", "LDA relaxations and responses to fields and strains, for 3 phases, in our DFT code (94 atoms): 1,725 s on 16 vCPUs (AMD EPYC).", "HSE06 relaxations and responses to fields and strains, for 3 phases, in our DFT code (94 atoms): 575 s on one H200."]}